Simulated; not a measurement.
{"series": "Monolayers of SnS's type, with X and S above, Pb and Se below", "what_changes": "the element X", "about": "These values are gathered from the members' own records, and the series may have further members that aren't given here. A pair of members is compared in the methods that have both. The methods disagree on it if two put it in opposite orders, each by more than any stated margin, and it's otherwise too close to tell if one is within that margin. Signs are counted likewise. A percentage is null where the mean size is within the margin. Agreement between methods doesn't show that they're right.", "quantities": [{"quantity": "the size of the polarisation along x, in pC/m", "methods_and_checks": ["Plane-wave PAW DFT in VASP, for free-standing layers with static nuclei, each in its method's own structure. Any values in HSE06 or the RPA are instead single points on the r²SCAN+rVV10 structures. Each layer's type of structure is assumed, and it may never have been made in that form. The layer has two puckered planes, in a rectangular cell of 4 atoms. Its polar shift is the metals' along x (armchair), against the chalcogens that they face across the layer. The barrier is the top of the path over the polar form, with that form's lattice held. A free lattice could instead turn its polar axis by way of the form with the shift along the diagonal, which lies far lower. Polarisations, energies and gaps weren't checked against measurements. r²SCAN+rVV10's polar displacements are 21% off those measured in bulk crystals."], "members": [{"member": "PbGeSSe (Ge and S above, Pb and Se below)", "note": "In r²SCAN+rVV10 another form lies lower.", "r²SCAN+rVV10": 353.0, "r²SCAN": 374.0, "PBEsol": 292.0, "LDA": 292.0, "HSE06": 350.0}, {"member": "PbSnSSe (Sn and S above, Pb and Se below)", "note": "In r²SCAN+rVV10 another form lies lower.", "r²SCAN+rVV10": 243.0, "r²SCAN": 267.0, "PBEsol": 182.0, "LDA": 179.0, "HSE06": 241.0}, {"member": "Pb₂SSe (Pb and S above, Pb and Se below)", "r²SCAN+rVV10": 97.0, "r²SCAN": 122.0, "HSE06": 96.0, "PBEsol": 0.0, "LDA": 0.0}], "agreement": {"margin": 2.0, "all methods": {"on_each_member's_sign": {"agree": 2, "disagree": 0, "too_close_to_tell": 1}, "on_each_pair's_order": {"agree": 3, "disagree": 0}}, "r²SCAN against r²SCAN+rVV10": {"on_each_member's_sign": {"agree": 3, "disagree": 0}, "on_each_pair's_order": {"agree": 3, "disagree": 0}, "mean_difference": 23.3, "mean_absolute_difference_as_percent_of_the_mean_size": 10.1, "mean_absolute_difference_in_changes_between_members_as_percent_of_their_mean_size": 1.6}, "PBEsol against r²SCAN+rVV10": {"on_each_member's_sign": {"agree": 2, "disagree": 0, "too_close_to_tell": 1}, "on_each_pair's_order": {"agree": 3, "disagree": 0}, "mean_difference": -73.0, "mean_absolute_difference_as_percent_of_the_mean_size": 31.6, "mean_absolute_difference_in_changes_between_members_as_percent_of_their_mean_size": 14.1}, "LDA against r²SCAN+rVV10": {"on_each_member's_sign": {"agree": 2, "disagree": 0, "too_close_to_tell": 1}, "on_each_pair's_order": {"agree": 3, "disagree": 0}, "mean_difference": -74.0, "mean_absolute_difference_as_percent_of_the_mean_size": 32.0, "mean_absolute_difference_in_changes_between_members_as_percent_of_their_mean_size": 14.1}, "HSE06 against r²SCAN+rVV10": {"on_each_member's_sign": {"agree": 3, "disagree": 0}, "on_each_pair's_order": {"agree": 3, "disagree": 0}, "mean_difference": -2.0, "mean_absolute_difference_as_percent_of_the_mean_size": 0.9, "mean_absolute_difference_in_changes_between_members_as_percent_of_their_mean_size": 0.8}}}, {"quantity": "the barrier to uniform reversal with the lattice held, in meV per cell", "methods_and_checks": ["Plane-wave PAW DFT in VASP, for free-standing layers with static nuclei, each in its method's own structure. Any values in HSE06 or the RPA are instead single points on the r²SCAN+rVV10 structures. Each layer's type of structure is assumed, and it may never have been made in that form. The layer has two puckered planes, in a rectangular cell of 4 atoms. Its polar shift is the metals' along x (armchair), against the chalcogens that they face across the layer. The barrier is the top of the path over the polar form, with that form's lattice held. A free lattice could instead turn its polar axis by way of the form with the shift along the diagonal, which lies far lower. Polarisations, energies and gaps weren't checked against measurements. r²SCAN+rVV10's polar displacements are 21% off those measured in bulk crystals."], "members": [{"member": "PbGeSSe (Ge and S above, Pb and Se below)", "note": "In r²SCAN+rVV10 another form lies lower.", "r²SCAN+rVV10": 338.92, "r²SCAN": 402.53, "PBEsol": 178.5, "LDA": 161.67, "HSE06": 341.63}, {"member": "PbSnSSe (Sn and S above, Pb and Se below)", "note": "In r²SCAN+rVV10 another form lies lower.", "r²SCAN+rVV10": 63.67, "r²SCAN": 87.42, "PBEsol": 18.8, "LDA": 15.55, "HSE06": 62.98}, {"member": "Pb₂SSe (Pb and S above, Pb and Se below)", "r²SCAN+rVV10": 1.5, "r²SCAN": 4.0, "HSE06": 2.0}], "agreement": {"margin": 0.5, "all methods": {"on_each_member's_sign": {"agree": 3, "disagree": 0}, "on_each_pair's_order": {"agree": 3, "disagree": 0}}, "r²SCAN against r²SCAN+rVV10": {"on_each_member's_sign": {"agree": 3, "disagree": 0}, "on_each_pair's_order": {"agree": 3, "disagree": 0}, "mean_difference": 30.0, "mean_absolute_difference_as_percent_of_the_mean_size": 22.2, "mean_absolute_difference_in_changes_between_members_as_percent_of_their_mean_size": 18.1}, "HSE06 against r²SCAN+rVV10": {"on_each_member's_sign": {"agree": 3, "disagree": 0}, "on_each_pair's_order": {"agree": 3, "disagree": 0}, "mean_difference": 0.84, "mean_absolute_difference_as_percent_of_the_mean_size": 1.0, "mean_absolute_difference_in_changes_between_members_as_percent_of_their_mean_size": 1.0}, "PBEsol against r²SCAN+rVV10": {"on_each_member's_sign": {"agree": 2, "disagree": 0}, "on_each_pair's_order": {"agree": 1, "disagree": 0}, "mean_difference": -103.0, "mean_absolute_difference_as_percent_of_the_mean_size": 51.0, "mean_absolute_difference_in_changes_between_members_as_percent_of_their_mean_size": 42.0}, "LDA against r²SCAN+rVV10": {"on_each_member's_sign": {"agree": 2, "disagree": 0}, "on_each_pair's_order": {"agree": 1, "disagree": 0}, "mean_difference": -113.0, "mean_absolute_difference_as_percent_of_the_mean_size": 56.0, "mean_absolute_difference_in_changes_between_members_as_percent_of_their_mean_size": 46.9}}}, {"quantity": "the energy with no polar shift over the polar form's, on that form's lattice, in meV per cell", "methods_and_checks": ["Plane-wave PAW DFT in VASP, for free-standing layers with static nuclei, each in its method's own structure. Any values in HSE06 or the RPA are instead single points on the r²SCAN+rVV10 structures. Each layer's type of structure is assumed, and it may never have been made in that form. The layer has two puckered planes, in a rectangular cell of 4 atoms. Its polar shift is the metals' along x (armchair), against the chalcogens that they face across the layer. The barrier is the top of the path over the polar form, with that form's lattice held. A free lattice could instead turn its polar axis by way of the form with the shift along the diagonal, which lies far lower. Polarisations, energies and gaps weren't checked against measurements. r²SCAN+rVV10's polar displacements are 21% off those measured in bulk crystals."], "members": [{"member": "PbGeSSe (Ge and S above, Pb and Se below)", "note": "In r²SCAN+rVV10 another form lies lower.", "r²SCAN+rVV10": 460.0, "r²SCAN": 534.85, "PBEsol": 271.72, "LDA": 245.11, "HSE06": 455.0}, {"member": "PbSnSSe (Sn and S above, Pb and Se below)", "note": "In r²SCAN+rVV10 another form lies lower.", "r²SCAN+rVV10": 105.54, "r²SCAN": 136.97, "PBEsol": 37.07, "LDA": 30.49, "HSE06": 101.71}, {"member": "Pb₂SSe (Pb and S above, Pb and Se below)", "r²SCAN+rVV10": 3.08, "r²SCAN": 8.16, "PBEsol": 0.0, "LDA": 0.0, "HSE06": 4.63}], "agreement": {"margin": 0.5, "all methods": {"on_each_member's_sign": {"agree": 2, "disagree": 0, "too_close_to_tell": 1}, "on_each_pair's_order": {"agree": 3, "disagree": 0}}, "r²SCAN against r²SCAN+rVV10": {"on_each_member's_sign": {"agree": 3, "disagree": 0}, "on_each_pair's_order": {"agree": 3, "disagree": 0}, "mean_difference": 37.1, "mean_absolute_difference_as_percent_of_the_mean_size": 19.6, "mean_absolute_difference_in_changes_between_members_as_percent_of_their_mean_size": 15.3}, "PBEsol against r²SCAN+rVV10": {"on_each_member's_sign": {"agree": 2, "disagree": 0, "too_close_to_tell": 1}, "on_each_pair's_order": {"agree": 3, "disagree": 0}, "mean_difference": -86.6, "mean_absolute_difference_as_percent_of_the_mean_size": 45.7, "mean_absolute_difference_in_changes_between_members_as_percent_of_their_mean_size": 40.5}, "LDA against r²SCAN+rVV10": {"on_each_member's_sign": {"agree": 2, "disagree": 0, "too_close_to_tell": 1}, "on_each_pair's_order": {"agree": 3, "disagree": 0}, "mean_difference": -97.7, "mean_absolute_difference_as_percent_of_the_mean_size": 51.5, "mean_absolute_difference_in_changes_between_members_as_percent_of_their_mean_size": 46.4}, "HSE06 against r²SCAN+rVV10": {"on_each_member's_sign": {"agree": 3, "disagree": 0}, "on_each_pair's_order": {"agree": 3, "disagree": 0}, "mean_difference": -2.43, "mean_absolute_difference_as_percent_of_the_mean_size": 1.8, "mean_absolute_difference_in_changes_between_members_as_percent_of_their_mean_size": 1.4}}}, {"quantity": "the polar shift along x, in Å", "methods_and_checks": ["Plane-wave PAW DFT in VASP, for free-standing layers with static nuclei, each in its method's own structure. Any values in HSE06 or the RPA are instead single points on the r²SCAN+rVV10 structures. Each layer's type of structure is assumed, and it may never have been made in that form. The layer has two puckered planes, in a rectangular cell of 4 atoms. Its polar shift is the metals' along x (armchair), against the chalcogens that they face across the layer. The barrier is the top of the path over the polar form, with that form's lattice held. A free lattice could instead turn its polar axis by way of the form with the shift along the diagonal, which lies far lower. Polarisations, energies and gaps weren't checked against measurements. r²SCAN+rVV10's polar displacements are 21% off those measured in bulk crystals."], "members": [{"member": "PbGeSSe (Ge and S above, Pb and Se below)", "note": "In r²SCAN+rVV10 another form lies lower.", "r²SCAN+rVV10": 0.486, "r²SCAN": 0.533, "PBEsol": 0.387, "LDA": 0.369}, {"member": "PbSnSSe (Sn and S above, Pb and Se below)", "note": "In r²SCAN+rVV10 another form lies lower.", "r²SCAN+rVV10": 0.323, "r²SCAN": 0.366, "PBEsol": 0.225, "LDA": 0.21}, {"member": "Pb₂SSe (Pb and S above, Pb and Se below)", "r²SCAN+rVV10": 0.126, "r²SCAN": 0.164, "PBEsol": 0.004, "LDA": 0.0}], "agreement": {"margin": 0.01, "all methods": {"on_each_member's_sign": {"agree": 2, "disagree": 0, "too_close_to_tell": 1}, "on_each_pair's_order": {"agree": 3, "disagree": 0}}, "r²SCAN against r²SCAN+rVV10": {"on_each_member's_sign": {"agree": 3, "disagree": 0}, "on_each_pair's_order": {"agree": 3, "disagree": 0}, "mean_difference": 0.0427, "mean_absolute_difference_as_percent_of_the_mean_size": 13.7, "mean_absolute_difference_in_changes_between_members_as_percent_of_their_mean_size": 2.5}, "PBEsol against r²SCAN+rVV10": {"on_each_member's_sign": {"agree": 2, "disagree": 0, "too_close_to_tell": 1}, "on_each_pair's_order": {"agree": 3, "disagree": 0}, "mean_difference": -0.106, "mean_absolute_difference_as_percent_of_the_mean_size": 34.1, "mean_absolute_difference_in_changes_between_members_as_percent_of_their_mean_size": 6.7}, "LDA against r²SCAN+rVV10": {"on_each_member's_sign": {"agree": 2, "disagree": 0, "too_close_to_tell": 1}, "on_each_pair's_order": {"agree": 3, "disagree": 0}, "mean_difference": -0.119, "mean_absolute_difference_as_percent_of_the_mean_size": 38.1, "mean_absolute_difference_in_changes_between_members_as_percent_of_their_mean_size": 3.6}}}, {"quantity": "the gap, in eV", "methods_and_checks": ["Plane-wave PAW DFT in VASP, for free-standing layers with static nuclei, each in its method's own structure. Any values in HSE06 or the RPA are instead single points on the r²SCAN+rVV10 structures. Each layer's type of structure is assumed, and it may never have been made in that form. The layer has two puckered planes, in a rectangular cell of 4 atoms. Its polar shift is the metals' along x (armchair), against the chalcogens that they face across the layer. The barrier is the top of the path over the polar form, with that form's lattice held. A free lattice could instead turn its polar axis by way of the form with the shift along the diagonal, which lies far lower. Polarisations, energies and gaps weren't checked against measurements. r²SCAN+rVV10's polar displacements are 21% off those measured in bulk crystals."], "members": [{"member": "PbGeSSe (Ge and S above, Pb and Se below)", "note": "In r²SCAN+rVV10 another form lies lower.", "r²SCAN+rVV10": 1.341, "r²SCAN": 1.409, "PBEsol": 0.98, "LDA": 0.953, "HSE06": 1.598}, {"member": "PbSnSSe (Sn and S above, Pb and Se below)", "note": "In r²SCAN+rVV10 another form lies lower.", "r²SCAN+rVV10": 1.669, "r²SCAN": 1.703, "PBEsol": 1.174, "LDA": 1.11, "HSE06": 1.916}, {"member": "Pb₂SSe (Pb and S above, Pb and Se below)", "r²SCAN+rVV10": 1.812, "r²SCAN": 1.865, "PBEsol": 1.254, "LDA": 1.178, "HSE06": 2.042}], "agreement": {"margin": 0.02, "all methods": {"on_each_member's_sign": {"agree": 3, "disagree": 0}, "on_each_pair's_order": {"agree": 3, "disagree": 0}}, "r²SCAN against r²SCAN+rVV10": {"on_each_member's_sign": {"agree": 3, "disagree": 0}, "on_each_pair's_order": {"agree": 3, "disagree": 0}, "mean_difference": 0.0517, "mean_absolute_difference_as_percent_of_the_mean_size": 3.2, "mean_absolute_difference_in_changes_between_members_as_percent_of_their_mean_size": 7.2}, "PBEsol against r²SCAN+rVV10": {"on_each_member's_sign": {"agree": 3, "disagree": 0}, "on_each_pair's_order": {"agree": 3, "disagree": 0}, "mean_difference": -0.471, "mean_absolute_difference_as_percent_of_the_mean_size": 29.3, "mean_absolute_difference_in_changes_between_members_as_percent_of_their_mean_size": 41.8}, "LDA against r²SCAN+rVV10": {"on_each_member's_sign": {"agree": 3, "disagree": 0}, "on_each_pair's_order": {"agree": 3, "disagree": 0}, "mean_difference": -0.527, "mean_absolute_difference_as_percent_of_the_mean_size": 32.8, "mean_absolute_difference_in_changes_between_members_as_percent_of_their_mean_size": 52.2}, "HSE06 against r²SCAN+rVV10": {"on_each_member's_sign": {"agree": 3, "disagree": 0}, "on_each_pair's_order": {"agree": 3, "disagree": 0}, "mean_difference": 0.245, "mean_absolute_difference_as_percent_of_the_mean_size": 15.2, "mean_absolute_difference_in_changes_between_members_as_percent_of_their_mean_size": 5.7}}}]}